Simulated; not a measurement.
{"formula": "Cs2CaYbBi2", "space_group": "P-4m2", "property": "Bader charges", "method": {"name": "r²SCAN+rVV10, with Bader's analysis of the density", "program": "our DFT code", "known_error": "In our tests on over 100 crystals, our DFT code's and VASP's mean charges of an element differed by 0.01 e in the median, and by about 0.3 e at most, in perchlorates, where our DFT code's match a calculation with all the electrons."}, "notes": ["A Bader charge is not an oxidation state: in a salt it's usually smaller, and in an alloy it also counts how the atoms share the space.", "Our own script averages the atoms' charges, and gives any maximum of the density on a bond between two like atoms of a non-metal or metalloid to those atoms.", "The values leave out spin–orbit coupling.", "The remaining notes are on the crystal's structure and ground state.", "r²SCAN binds trivalent Yb too weakly, by about 0.6 eV for each Yb atom beyond its usual error, and divalent YbCl₂ by 0.4, in our tests against measurement.", "r²SCAN puts ytterbium's filled 4f states too high, so the real gap may be much wider than r²SCAN's.", "With spin–orbit coupling a gap in r²SCAN+rVV10 is usually too narrow, so it needn't be nearer the real one than the gap without."], "structure": {"cell": {"a": 5.446, "c": 8.91}, "sites": [["Cs", "2g", 0, 0.5, 0.365], ["Ca", "1a", 0, 0, 0], ["Yb", "1b", 0.5, 0.5, 0], ["Bi", "2g", 0, 0.5, 0.809]], "relaxed_in": "r²SCAN+rVV10", "starting_structure": "a calculated one from the Open Quantum Materials Database"}, "values": {"mean_charges_e": {"Cs": 0.67, "Ca": 1.35, "Yb": 1.23, "Bi": -1.97}, "mean_basin_volumes_Å3": {"Cs": 45.1, "Ca": 17.1, "Yb": 22.7, "Bi": 66.1}}, "ground_state": {"method": "r²SCAN+rVV10", "program": "our DFT code", "energy_above_hull_meV_per_atom": 1, "magnetic_order": "none"}, "notes_on_the_results": {"notes": ["The remaining notes are on the crystal's structure and ground state.", "Spin–orbit coupling takes the ground state's density of states at the Fermi level from 0.00 to 2.29 per eV per atom."]}, "run_times": {"this_property": ["Our DFT code, r²SCAN+rVV10 single point with Bader charges (6 atoms, 150 k-points): 19 s on 4 vCPUs (AMD EPYC)."]}}